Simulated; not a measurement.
{"formula": "EuIrGe3", "space_group": "I4mm", "property": "the elastic constants, and the bulk, shear and Young's moduli", "method": {"name": "small strains, starting from the crystal as relaxed in vdW-DF-cx", "program": "VASP 6.6.1", "run_in": "vdW-DF-cx", "as_run": ["VASP strained the relaxed crystal, in vdW-DF-cx."], "in_general": "The cell is strained slightly along each independent direction, its atoms are relaxed, and the elastic constants are read from the stresses, in the ground state's own method and magnetic order. The moduli are Hill's means for a dense polycrystal at 0 K. They say how a perfect crystal gives at first, and nothing of when it yields or breaks. Our DFT code, VASP or ABINIT gives the forces and stresses, and our own scripts fit the constants to them. Outside our DFT code they also relax the atoms, and they correct VASP's stress for its cutoff."}, "notes": ["VASP strained the relaxed crystal, in vdW-DF-cx."], "values": {"bulk_modulus_in_GPa": null, "shear_modulus_in_GPa": null, "Young's_modulus_in_GPa": null}, "structure": {"cell": {"a": 4.401, "c": 10.001}, "sites": [["Eu", "2a", 0, 0, 0], ["Ir", "2a", 0, 0, 0.3471], ["Ge", "2a", 0, 0, 0.5846], ["Ge", "4b", 0, 0.5, 0.2414]], "relaxed_in": "vdW-DF-cx", "starting_structure": "a calculated one from the Materials Project"}, "notes_on_the_results": {"notes": ["Stiffness: no result. A strained cell's calculation didn't finish."]}, "run_times": {"this_calculation": ["The learned potential PET-OMat, finite-difference Hessian to precondition DFT's relaxation, 5 runs (10 atoms): 8 to 16 s each on 4 vCPUs (AMD EPYC), summing to 70 s.", "VASP, vdW-DF-cx relaxation in a fixed cell for the elastic constants, 4 runs (10 atoms, 11×11×11 k-mesh, spin-polarised, 3 steps): 2.3 to 3.2 h each on 16 vCPUs (AMD EPYC), summing to 11 h.", "VASP, vdW-DF-cx relaxation in a fixed cell for the elastic constants, unfinished (10 atoms, 11×11×11 k-mesh, spin-polarised): 6.0 h on 16 vCPUs (AMD EPYC).", "Together these used 267 vCPU-hours."]}}